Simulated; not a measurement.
{"formula": "CeCuSn", "space_group": "P6_3mc", "property": "electric field gradients and quadrupole couplings", "method": {"name": "r²SCAN", "program": "dft", "known_error": "In our tests on 74 crystals, none a known magnet or with a U, 83 quadrupole couplings lay typically 10% from the measured ones, but small ones can be far off, and in four salts with nearly degenerate d orbitals Fe's Mössbauer splittings were mostly 1.6 to 3 times too large."}, "notes": ["The gradients are for atoms at rest. Vzz is the tensor's principal value of largest size. A coupling is the size of eQVzz/h, for the isotope's tabulated quadrupole moment Q (Stone, IAEA, INDC(NDS)-0833, 2021).", "Spin–orbit coupling is left out, which can move the gradients at and beside Ce and Sn. In our tests it moved some heavy elements' by next to nothing, and Bi's in Bi₂Se₃ by over half.", "The gradients are those of the magnetic state, whose order, uneven filling of the orbitals or slight distortion can give a site a gradient or an asymmetry that the structure's symmetry forbids. Where it makes a site's atoms differ, the largest is given. An NQR line leaves out the hyperfine field of that order, which would split it.", "The remaining notes are on the crystal's structure and ground state.", "r²SCAN leaves the 4f electron of trivalent Ce at the Fermi level, which can make an insulator a metal. A partly filled 4f shell has several states in r²SCAN, and a calculation can end in one that is up to 0.1 eV per atom above the lowest.", "r²SCAN can give a metal moments that are too large, or that the real one lacks, and can choose the wrong order."], "caution": "Some of these results are doubtful; see the notes after them.", "structure": {"cell": {"a": 4.594, "c": 7.778}, "sites": [["Ce", "2a", 0, 0, 0], ["Cu", "2b", "1/3", "2/3", 0.2006], ["Sn", "2b", "1/3", "2/3", 0.7661]], "relaxed_in": "r²SCAN", "starting_structure": "a calculated one from the Materials Project"}, "values": {"sites": {"Ce": {"Vzz_1e21_V_per_m2": null}, "Cu": {"Vzz_1e21_V_per_m2": 2.68, "asymmetry": 0.0, "Vzz_axis": "along c", "isotope": "63Cu", "quadrupole_coupling_size_MHz": 14.2, "highest_NQR_line_MHz": 7.12}, "Sn": {"Vzz_1e21_V_per_m2": 4.91, "asymmetry": 0.02}}}, "ground_state": {"method": "r²SCAN", "program": "dft", "energy_above_hull_meV_per_atom": 0, "magnetic_order": "antiferromagnetic"}, "notes_on_the_results": {"notes": ["In 10²¹ V/m², Vzz comes out as −3.17 (asymmetry 0.00) at Ce. That isn't given as a value, since the f shell may be partly filled, and this calculation can't be relied on for which of its orbitals are filled.", "Among the atoms of Cu, Vzz lies along 2 different directions.", "By Löwdin's projections, Cu's d orbitals hold 9.72 electrons, and dxy + dx²−y² − (dxz + dyz)/2 − dz² is −0.05, with z along the axis of Vzz. These counts move charge from anions to cations, so they compare only between sites with like neighbours, and to about 0.03 electron. A positive imbalance makes Vzz more positive, but uneven p orbitals, which aren't counted, often outweigh it.", "At Sn, a coarser mesh of k-points may change the gradient by up to a quarter, or by 0.04 × 10²¹ V/m² where it is small."]}, "run_times": {"this_property": ["r²SCAN single point with electric field gradients, 2 runs (12 atoms, spin-polarised): 2.0 min (320 k-points) and 4.4 min (648 k-points) on 16 vCPUs (AMD EPYC).", "r²SCAN single point (12 atoms, 504 k-points, spin-polarised): 2.9 min on 16 vCPUs (AMD EPYC).", "Together these used 2.5 vCPU-hours."]}}